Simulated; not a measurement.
{"formula": "Ba2ZnScSe5", "space_group": "Cmc2_1", "property": "orbital make-up of the electronic states", "method": {"name": "r²SCAN+rVV10, with Löwdin's projections of the states", "program": "our DFT code", "known_error": "In our tests on 61 crystals, our DFT code and VASP agreed within 0.05 eV on a centre and 1 point on a share nine times in ten, but another choice of orbitals often changes a share by 10 to 60% of itself, and typically moves a centre by 0.1 eV, or by 0.3 for an early metal's d and 0.7 for a metal's p."}, "notes": ["Our DFT code projects the states on free atoms' orbitals, made orthogonal by Löwdin's method, and our own script averages over energy, so counts and shares are approximate.", "A shell's centre is the mean energy of the middle 80% of its filled states, over all its element's atoms, and its marks are the means around their 10% and 90% points. Its count includes its share of the bonds, so a formally empty shell has one too.", "In our tests against measurement (in arXiv:1505.05245 and arXiv:2007.11150), r²SCAN put the d states of Zn and Cd 1.6 to 3.2 eV too high.", "Energies are from the Fermi level, and states are counted down to −17 eV. A shell may have gaps between its marks, so its centre is a mean and needn't be a level. Weight in a distant band can pull a mark far out, and the centre too.", "Densities of states are of both spins, and are converged to about 5%, except beside narrow peaks and in dips. Those at the Fermi level are averaged over about 0.1 eV, so beside a steep edge they take in its tail.", "The rest of the states lies in shells that aren't named, such as most elements' outer s, or in no orbital, as between the atoms. Most metals' empty p shells aren't projected on, so their neighbours' counts and shares take in part of that weight.", "The empty d shell of Ba is projected on for the shares, and not for the counts.", "The d shells of Ba and Sc are wide enough to take in part of the neighbours' states, so their weight in the filled states and at the Fermi level can be too high.", "These states are calculated without spin–orbit coupling, which would split Ba 5p and Se 4p."], "structure": {"cell": {"a": 4.158, "b": 18.373, "c": 12.958}, "sites": [["Ba", "4a", 0, 0.1203, 0], ["Ba", "4a", 0, 0.1287, 0.3716], ["Zn", "4a", 0, 0.4401, 0.2563], ["Sc", "4a", 0, 0.2026, 0.675], ["Se", "4a", 0, 0.0501, 0.6556], ["Se", "4a", 0, 0.2989, 0.0391], ["Se", "4a", 0, 0.3083, 0.3174], ["Se", "4a", 0, 0.3451, 0.6833], ["Se", "4a", 0, 0.5013, 0.4194]], "relaxed_in": "r²SCAN+rVV10", "starting_structure": "a calculated one from the Alexandria database"}, "values": {"filled_shells": {"Ba 5p": {"electrons_per_atom": 6.0, "centre_eV": -11.92, "lower_mark_eV": -12.8, "upper_mark_eV": -10.9}, "Zn 3d": {"electrons_per_atom": 10.0, "centre_eV": -6.23, "lower_mark_eV": -6.4, "upper_mark_eV": -6.1}, "Sc 3d": {"electrons_per_atom": 1.6, "centre_eV": null, "lower_mark_eV": null, "upper_mark_eV": -0.8}, "Se 4p": {"electrons_per_atom": 5.0, "centre_eV": -1.54, "lower_mark_eV": -3.3, "upper_mark_eV": -0.4}}, "states_at_the_fermi_level_per_eV_per_atom": 0.52, "mean_states_per_eV_per_atom_in_ranges_from_the_fermi_level": {"−1.5 to 0 eV": 1.1, "−0.3 to 0 eV": 0.75, "0 to 0.3 eV": 0.36, "0 to 1.5 eV": 0.074}, "shares_at_the_fermi_level_percent": {"Se 4p": 92, "Ba 5d": 3, "Zn 3d": 1, "Sc 3d": 1, "the rest": 3}, "states_at_the_fermi_level_per_eV_per_atom_of_its_element": {"Ba 5d": 0.075, "Zn 3d": 0.06, "Sc 3d": 0.057, "Se 4p": 0.86}}, "ground_state": {"method": "r²SCAN+rVV10", "program": "our DFT code", "energy_above_hull_meV_per_atom": 84, "magnetic_order": "none"}, "notes_on_the_results": {"notes": ["Part of Sc 3d lies far down, among the s bands, which pull its lower mark down to −8.0 eV, and can pull its centre too, which comes out at −1.94 eV, so neither is given as a value.", "Within 1.5 eV of the Fermi level the density of states, per eV and atom and averaged over about 0.1 eV, is highest (1.50) at −1.00 eV. It stays above half of that from −2.12 to −0.18 eV, which reaches beyond those 1.5 eV. Within 1.5 eV of the Fermi level it is lowest (0.000) at +1.15 eV."]}, "run_times": {"this_property": ["Our DFT code, r²SCAN+rVV10 single point with density of states, 2 runs (18 atoms, 243 k-points, 1,280-point k-mesh for the density of states): 3.7 to 4.5 min each on 16 vCPUs (AMD EPYC).", "Of these, the runs added for the analysis of the shells (methods run: r²SCAN+rVV10) used 71 vCPU-minutes.", "Of these, the runs added for the analysis of the Fermi level (methods run: r²SCAN+rVV10) used 59 vCPU-minutes.", "A calculation may also rest on runs that weren't added for it."]}}